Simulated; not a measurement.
{"material": "amorphous HfSiO₄", "defect": "Sc in place of Hf", "method": "These results are calculated by density functional theory, in the hybrid HSE06 unless a key names another functional. The film is modelled by 6 periodic cells, with no surface, which were chosen from 8 for a low energy, a wide gap and few dangling bonds. First the learned potential PET-MAD-S 1.6 quenched them from the melt at about 70 K/ps, with springs to keep hot anions from pairing. r²SCAN then aged each by keeping whichever of over 100 local disturbances lowered it, and r²SCAN+rVV10 relaxed it to zero stress. Plain r²SCAN then relaxed its atoms once more. Each site is a random Hf atom of a cell. The film only relaxes about the defect, and isn't melted or annealed with it, so an impurity that was there during growth may be bonded otherwise. Our plane-wave PAW DFT code relaxed each charge at fixed volume and spin, first in r²SCAN (500 eV) from distorted starts and from the neighbouring charges' structures, and then in HSE06 (450 eV) from the best of those, at Γ. Spin–orbit coupling and zero-point motion are left out. Charged cells have Kumagai and Oba's correction, and vertical levels that of Gake et al., both in our own code, with the film's dielectric constants from perturbation theory in r²SCAN, at Γ in one to three of its cells.", "known_error": "In our tests, mostly on vacancies, H and main-group guests in oxides and nitrides, a site's thermodynamic level in HSE06 moved by 0.05 eV in VASP at the same structures (root mean square), by 0.2 in a cell four times as large, and by 0.2 with 60% more starts, which moved a mean of six sites by 0.1. Most hardly moved, and a few by 1 eV or more. Those starts moved HSE06's vertical levels by 0.4 eV, and formation energies in both HSE06 and r²SCAN by 0.2, apart from two sites in Si₃N₄. Where we compared them, HSE06's gaps of such cells lay from about 1.5 eV under measured ones (SiO₂ and AlN) to about 1 over (Nb₂O₅), so whether a level near an edge is in a real film's gap isn't settled.", "check_against_measurements": "In HSE06, eleven vertical levels in amorphous oxides were 0.9 eV from measured absorption, photoemission and detrapping energies (root mean square), which misses our bar of 0.6, though an absorption also has the attraction that these leave out. The error in a change was 1.2 eV, against 2.1 for predicting none. HSE06's thermodynamic levels in two silicate glasses failed against redox potentials in melts: under 80% of pairs were in order, and changes were worse than predicting none. A melt compensates each charge and these cells don't, and the errors follow the defect's charge, by about 1 eV for each unit.", "definitions": "A level is the Fermi level at which two relaxed charges are equal in energy, whatever barrier lies between them. A vertical level keeps the atoms of its first charge, and has no attraction between electron and hole. Each method's edges are its own highest filled and lowest empty levels of the same cell with nothing added. They can be tail states, and they and the film's own traps can lie on the miscoordinated atoms that a fast quench leaves. U is the level at which a charge gains an electron less that at which it loses one. It is given only at sites where every carrier is on or beside the defect, and the spin on the Sc changes in both steps with no bond between anions made or broken, so its mean needn't be the difference of the mean levels. A carrier counts as spread if under about half of it lies in a sphere of 15 atoms' volume. So small a cell can't hold a shallow, hydrogen-like state. A state with no unpaired electron is spin-restricted. Each method has its own state of each charge, which is the lowest that it found, except that one with a spread carrier has to be 0.7 eV lower to count, and one with a carrier trapped elsewhere 0.5 eV. Charges that weren't tried can be lower, as the film itself can trap further carriers. A bond is any contact within 0.45 Å of the covalent radii's sum that no third atom bridges at over 80°. Formation energies have the Fermi level at the method's own valence edge, and exchange atoms with hcp Sc and hcp Hf. They leave out what the glass itself gained, where undoing the defect shows a gain. If the Sc held all the change, its formal valence would be the charge plus 4. An atom's spin or share is that in its Voronoi cell.", "charges_tried": ["0", "−1"], "site": "5 of 6", "place_angstrom": [7.24, 3.29, 9.19], "bonds_of_the_Hf_that_was_there_in_r2scan": "O at 1.92, O at 2.09, O at 2.10, O at 2.14, O at 2.19, O at 2.19, O at 2.22 Å", "the_host_cells_atoms_by_number_of_bonds_in_r2scan": {"Hf": {"5": 5, "6": 9, "7": 4}, "O": {"2": 40, "3": 29, "4": 3}, "Si": {"4": 18}}, "structure_before_relaxing_made_from_the_r2scan_host": {"lattice_angstrom": [[11.917, 0.089, -0.048], [0.1, 10.959, -0.023], [-0.044, -0.022, 11.707]], "positions_angstrom": {"Hf1": [8.77, 1.28, 11.3], "Hf2": [3.52, 7.93, 1.06], "Hf3": [5.63, 10.28, 0.23], "Hf4": [7.26, 10.35, 9.0], "Hf5": [11.68, 1.98, 4.82], "Hf6": [3.83, 9.63, 4.35], "Hf7": [6.43, 8.06, 6.2], "Hf8": [4.87, 8.41, 9.19], "Hf9": [7.52, 6.52, 8.94], "Hf10": [10.15, 3.34, 2.2], "Hf11": [7.11, 8.44, 2.9], "Hf12": [11.33, 5.19, 5.19], "Hf13": [0.29, 3.2, 10.49], "Hf14": [1.76, 10.79, 9.39], "Hf15": [8.92, 8.49, 11.28], "Hf16": [0.06, 0.48, 0.44], "Hf17": [10.35, 4.05, 7.98], "O18": [3.36, 3.97, 8.41], "O19": [3.06, 6.53, 9.05], "O20": [10.43, 0.71, 10.25], "O21": [10.52, 1.32, 3.08], "O22": [12.01, 10.23, 8.63], "O23": [5.75, 6.94, 8.07], "O24": [9.33, 9.65, 9.22], "O25": [10.73, 4.71, 10.14], "O26": [1.11, 6.04, 4.98], "O27": [8.04, 8.33, 4.79], "O28": [8.25, 10.84, 2.82], "O29": [1.53, 7.56, 7.08], "O30": [10.36, 8.79, 5.96], "O31": [9.82, 6.41, 4.9], "O32": [5.85, 2.89, 10.71], "O33": [8.52, 4.91, 8.46], "O34": [10.9, 3.3, 6.06], "O35": [6.68, 6.6, 2.67], "O36": [0.69, 7.6, 9.62], "O37": [2.1, 0.93, 7.92], "O38": [6.04, 6.36, 5.38], "O39": [10.88, 8.17, 11.49], "O40": [10.05, 0.55, 7.5], "O41": [5.52, 9.01, 1.8], "O42": [1.62, 1.9, 5.44], "O43": [7.21, 8.32, 9.88], "O44": [6.12, 0.85, 1.35], "O45": [4.07, 4.96, 10.86], "O46": [11.17, 2.48, 0.46], "O47": [8.79, 6.39, 10.75], "O48": [5.72, 9.12, 4.58], "O49": [7.51, 0.25, 7.24], "O50": [1.34, 0.48, 1.91], "O51": [11.59, 3.72, 3.56], "O52": [8.39, 8.41, 1.4], "O53": [8.7, 1.75, 5.4], "O54": [8.72, 2.66, 7.79], "O55": [5.89, 9.38, 7.68], "O56": [8.45, 2.06, 1.49], "O57": [3.17, 10.62, 5.87], "O58": [5.26, 4.59, 3.55], "O59": [1.71, 7.49, 0.34], "O60": [3.64, 10.64, 0.53], "O61": [10.53, 9.63, 3.43], "O62": [11.61, 11.06, 5.31], "O63": [3.98, 2.03, 6.62], "O64": [7.8, 10.4, 11.31], "O65": [11.17, 5.58, 7.12], "O66": [5.84, 3.29, 7.88], "O67": [8.3, 7.44, 7.07], "O68": [1.64, 4.57, 10.28], "O69": [4.63, 8.21, 11.17], "O70": [11.74, 2.81, 8.69], "O71": [3.7, 0.37, 3.22], "O72": [0.91, 9.76, 11.18], "O73": [3.19, 7.84, 5.03], "O74": [5.96, 4.7, 0.99], "O75": [5.39, 10.35, 9.91], "O76": [4.39, 4.5, 6.05], "O77": [10.21, 10.81, 1.0], "O78": [7.63, 1.3, 9.68], "O79": [8.87, 3.71, 3.67], "O80": [2.84, 9.01, 8.9], "O81": [6.82, 2.05, 3.62], "O82": [2.78, 9.19, 2.49], "O83": [6.51, 5.19, 10.09], "O84": [8.66, 3.46, 10.85], "O85": [9.91, 4.9, 1.0], "O86": [6.94, 3.88, 5.46], "O87": [0.75, 8.63, 4.77], "O88": [1.23, 1.33, 10.74], "O89": [4.13, 6.35, 1.94], "Si90": [8.7, 1.27, 6.96], "Si91": [7.29, 1.24, 2.34], "Si92": [7.84, 2.89, 4.58], "Si93": [0.51, 8.15, 11.15], "Si94": [2.66, 1.13, 6.41], "Si95": [5.55, 4.38, 11.16], "Si96": [5.65, 4.84, 5.11], "Si97": [10.5, 10.73, 8.84], "Si98": [9.23, 7.66, 5.71], "Si99": [9.9, 10.86, 2.62], "Si100": [9.46, 4.92, 11.15], "Si101": [11.31, 9.56, 4.89], "Si102": [1.93, 7.63, 8.61], "Si103": [4.38, 3.44, 7.26], "Si104": [5.5, 5.56, 2.29], "Si105": [2.92, 10.8, 1.99], "Si106": [3.04, 4.97, 9.63], "Si107": [1.69, 7.47, 5.45], "Sc108": [7.24, 3.29, 9.19]}}, "gap_in_hse06_ev": 5.92, "gap_in_r2scan_ev": 4.71, "levels": [{"charges": "0/−1", "above_valence_edge_in_hse06_ev": 1.44, "below_conduction_edge_in_hse06_ev": 4.48, "above_valence_edge_in_r2scan_ev": 0.71, "notes_on_hse06": ["Here the spin changes on the atoms beside the Sc, and hardly on the Sc itself."]}], "vertical_levels": [{"from_charge": "0", "to_charge": "−1", "above_valence_edge_in_hse06_ev": 3.24, "below_conduction_edge_in_hse06_ev": 2.68}, {"from_charge": "−1", "to_charge": "0", "above_valence_edge_in_hse06_ev": 0.1, "below_conduction_edge_in_hse06_ev": 5.82}], "states_in_hse06": [{"charge": "0", "unpaired_electrons": 1, "carriers": "on or beside the defect", "lowest_of_the_charges_tried_at_fermi_levels": "below 1.44 eV", "formation_energy_in_r2scan_ev": 2.69, "bonds_of_the_added_Sc": "O at 1.94, O at 2.06, O at 2.08, O at 2.12, O at 2.15, O at 2.31, O at 2.31 Å", "atoms_with_most_spin": [{"atom": "O32", "spin": 0.73, "from_the_added_atom_angstrom": 2.3, "bonds": "Si at 1.66, Sc at 2.31 Å"}, {"atom": "O66", "spin": 0.23, "from_the_added_atom_angstrom": 1.9, "bonds": "Si at 1.60, Sc at 1.94 Å"}], "unpaired_electrons_tried_in_either_method": [1], "starts": {"HSE06": 3, "r²SCAN": 8}, "largest_force_ev_per_angstrom": 0.018, "relaxed_positions_of_atoms_that_moved_over_0.15_angstrom": {"Hf11": [7.08, 8.28, 2.89], "O18": [3.15, 3.99, 8.38], "O32": [5.6, 2.88, 10.59], "O35": [6.64, 6.44, 2.56], "O45": [4.03, 5.06, 10.75], "O66": [5.65, 3.36, 8.25], "O74": [5.78, 4.51, 0.97]}}, {"charge": "−1", "unpaired_electrons": 0, "lowest_of_the_charges_tried_at_fermi_levels": "above 1.44 eV", "formation_energy_in_r2scan_ev": 3.4, "correction_included_in_hse06_ev": 0.32, "bonds_of_the_added_Sc": "O at 1.91, O at 2.11, O at 2.11, O at 2.14, O at 2.21, O at 2.26, O at 2.27 Å", "unpaired_electrons_tried_in_either_method": [0], "starts": {"HSE06": 1, "r²SCAN": 7}, "largest_force_ev_per_angstrom": 0.006}]}